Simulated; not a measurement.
{"property": "adsorption energy", "adsorbate": "butanal", "adsorbate_name": "butanal", "adsorbate_formula": "C4H8O", "surface": "bare Mo(110)", "series": ["Adsorption of aldehydes and ketones on bare Mo(110), changing the groups on the carbonyl", "Adsorption of butanal on the close-packed faces of bare metals, changing the metal", "Adsorption of butanal on the metals, nitrides and oxides that meet in selective deposition, changing the surface"], "definition": "The energy of the slab with one adsorbate, less those of the relaxed clean slab and the free adsorbate, so that a negative one means binding. It has no zero-point, thermal or spin–orbit term.", "method": "Plane-wave PAW DFT, with a dipole correction and Gaussian smearing of 0.2 eV, extrapolated to none. r²SCAN+rVV10 relaxed the slabs at a cutoff of 570 eV with a Γ-centred 3×3 mesh. rev-vdW-DF2 and vdW-DF2 each relaxed the lowest structure and its references again, with no search of its own (so a looser form may be lower in it) and with the slab scaled to its own lattice, at 510 eV (570 for vdW-DF2). The free adsorbate is in a box, at Γ with 0.01 eV of smearing, relaxed from a conformer that the learned potential OrbMol chose. The DFT code's cutoffs are the middle of a smooth edge, and its single points have its search for lower electronic states. The slab's runs have no spin.", "slab": "The slab was cut from the bulk crystal, with 4 atomic layers. The lowest 2 are held at the bulk's places. Its cell has 64 Mo, and one adsorbate on one side, which is 0.89 per nm².", "search": "The learned potential PET-MAD with D3 and another learned potential proposed poses from 240 starts and 48 further moves. DFT took a few steps in 10 trials, and went on to relax 3. The search was for the whole molecule, and didn't look for its reactions, whose products may lie much lower. Starts were put in contact, so a barrier may lie between the gas and a structure here.", "known_errors": "Against 16 measured energies of NH₃ and small organic molecules on Cu, Ag, Au and Pt, r²SCAN+rVV10 failed our check. It missed them by 0.22 eV on average (31% of their mean), always binding too strongly, and changes between like cases by 0.22 eV (42%). The other methods' errors in the energies were 11% in rev-vdW-DF2, 34% in vdW-DF2 and 55% in RPBE (4 cases). Against the RPA on its own structures, on Cu, Ru, Mo and TiN, r²SCAN+rVV10 bound molecules more strongly by 0.42 eV on average (44%, in 38 cases), and atoms and radicals by 0.45 eV (12%, in 17). rev-vdW-DF2 did so by 21% and 13%. In 70 random cases, two searches that were at least as thorough as this one differed by over 0.05 eV in five (by up to 1.2 eV, or about 50%), and in a sixth only one of them found a minimum with the molecule whole. So a lower structure is missed in a few per cent or more. In 25 cases, 1.3 to 2 times the area moved the energy by 0.02 eV on average (1%), and 0.19 at most. On ten metallic faces two more held layers moved CO's and O's energies by 0.06 eV on average (2%), and by 0.13 at most.", "adsorption_energy_eV": {"r²SCAN+rVV10": -2.6, "rev-vdW-DF2": -2.31, "vdW-DF2": -1.44}, "agreement": "The 3 functionals agree on the sign. They span 1.16 eV, or 45% of r²SCAN+rVV10's value.", "log10_of_the_desorption_rate_per_s": {"about": "Only an estimate, which takes the binding energy for the barrier. Its prefactor of 1e16 per second is assumed, and could be off by two or three powers of ten. Each 0.1 eV of error in the energy is about another, and r²SCAN+rVV10 mostly binds too strongly, so the true rate is probably higher, and may lie outside the range. A reaction may come first.", "150 °C": {"r²SCAN+rVV10": -15, "range_over_the_functionals": [-15, -1]}, "300 °C": {"r²SCAN+rVV10": -7, "range_over_the_functionals": [-7, 3]}}, "in_r²SCAN+rVV10": {"geometry": {"about": "A bond here is a distance within 0.4 Å of the sum of two covalent radii, or 0.3 Å with H.", "binding": "Its O is bonded to 2 Mo of the surface; 1 of its C is bonded to 2 Mo of the surface; 2 of its H are each bonded to 1 Mo of the surface; 1 of its C is bonded to 1 Mo of the surface.", "bonds_to_the_surface": {"adsorbate O (which had bonds to 1 C) to surface Mo": {"ang": [2.08, 2.25], "bond_index_ICOBI": [0.42, 0.32]}, "adsorbate C (which had bonds to 1 C, 1 H and 1 O) to surface Mo": {"ang": [2.25, 2.35], "bond_index_ICOBI": [0.35, 0.35]}, "adsorbate H (which had bonds to 1 C) to surface Mo": {"ang": [2.04, 2.1], "bond_index_ICOBI": [0.09, 0.06]}, "adsorbate C (which had bonds to 2 C and 2 H) to surface Mo": {"ang": [2.58], "bond_index_ICOBI": [0.1]}}, "height_of_its_lowest_O_over_the_outermost_Mo_ang": 1.65, "its_most_changed_bonds_free_and_adsorbed_ang": {"C–O": [[1.204, 1.425]], "C–H": [[1.099, 1.157], [1.115, 1.138], [1.093, 1.097], [1.099, 1.095]], "C–C": [[1.499, 1.51], [1.518, 1.526], [1.522, 1.519]]}, "angles_free_and_adsorbed_deg": {"at its bonded C": [[114.9, 120.4, 124.7], [106.7, 107.8, 117.5]]}, "largest_move_in_the_slab_but_for_H_ang": {"Mo": 0.15}, "shortest_distance_to_its_periodic_images_ang": 6.71}, "parts_of_the_energy_eV": {"straining_the_slab": 0.26, "straining_the_adsorbate": 2.39, "joining_the_two_in_those_shapes": -5.25}, "rVV10's_term_within_the_whole_eV": -0.49, "bader_charges_e": {"net_on_the_adsorbate's_atoms": -1.02, "at_its_closest_bonds_before_and_after": {"adsorbate O (which had bonds to 1 C)": [-1.17, -1.12], "adsorbate C (which had bonds to 1 C, 1 H and 1 O)": [1.07, 0.08], "adsorbate H (which had bonds to 1 C)": [0.01, -0.08], "adsorbate C (which had bonds to 2 C and 2 H)": [0.01, -0.01]}}, "dipole_of_the_free_adsorbate_debye": 2.65, "work_function_clean_and_covered_eV": [4.74, 4.12], "d_band_centre_of_the_clean_site_from_the_fermi_level_eV": {"Mo": -0.22}, "other_relaxed_structures": [{"binding": "Its O is bonded to 2 Mo of the surface; 1 of its C is bonded to 2 Mo of the surface; 1 of its H is bonded to 1 Mo of the surface; 1 of its C is bonded to 1 Mo of the surface.", "closest_bonds": ["adsorbate O (which had bonds to 1 C) to surface Mo, 2.08 Å", "adsorbate C (which had bonds to 1 C, 1 H and 1 O) to surface Mo, 2.22 Å"], "energy_from_the_same_zero_eV": -2.56}], "structure": {"about": "In Å, from the slab's nearest atom, with z along the outward normal.", "cell_ang": [[10.891, 0.0, 0.0], [-3.63, 10.268, 0.0], [0.0, 0.0, 28.0]], "adsorbate": ["C 1.43 -0.03 4.12", "C 0.50 0.97 3.45", "C -0.49 0.29 2.51", "C -1.21 1.25 1.58", "O -2.63 1.17 1.54", "H 2.12 0.47 4.80", "H 2.04 -0.55 3.37", "H 0.88 -0.78 4.68", "H -0.07 1.53 4.20", "H 1.08 1.70 2.88", "H -1.23 -0.31 3.05", "H 0.11 -0.53 1.97", "H -0.95 2.31 1.90"], "nearest_atoms_of_the_slab": ["Mo 0.00 0.00 0.00", "Mo -2.71 -0.12 -0.10", "Mo -0.79 2.60 -0.17", "Mo -3.59 2.48 -0.02", "Mo 0.96 -2.62 -0.14", "Mo 1.91 2.53 -0.14", "Mo 2.75 -0.02 -0.14", "Mo -5.43 -0.07 -0.15", "Mo -1.78 -2.62 -0.13", "Mo -1.77 5.10 -0.12", "Mo -1.76 1.23 -2.26"]}}, "as_the_other_functionals_relaxed_it": {"rev-vdW-DF2": {"lattice_longer_by_percent": 0.1, "bond_from_its_O_to_Mo_ang": 2.1}, "vdW-DF2": {"lattice_longer_by_percent": 2.7, "binding": "Its O is bonded to 2 Mo of the surface; 1 of its C is bonded to 2 Mo of the surface; 1 of its H is bonded to 1 Mo of the surface.", "bond_from_its_O_to_Mo_ang": 2.12}}, "orbital_levels_from_the_vacuum_eV": {"about": "An empty level within 1.2 eV of the vacuum is left out.", "r²SCAN+rVV10": {"free_adsorbate": {"highest_filled": -6.1, "lowest_empty": -1.57}}}, "runs_below": "They are those on the slab with its adsorbate, and any that ran out of memory. The references' had like inputs, and are left out with their warnings. The first steps were stopped after six on purpose, which the DFT code can call a failure.", "run_times": ["relaxations with a learned potential, and not DFT (77 atoms): 16 s on one shared H100.", "search for poses with the learned potential PET-MAD-S 1.6.0 and D3 (77 atoms): 754 s on 16 vCPUs (AMD EPYC).", "r²SCAN+rVV10 first steps from several poses in the DFT code, 3 runs (77 atoms): 1,156 to 2,236 s each on 8 vCPUs (AMD EPYC).", "r²SCAN+rVV10 relaxation, 3 runs (77 atoms): 266 to 1,741 s each on 8 vCPUs (AMD EPYC).", "run in the DFT code that needed more memory, 2 runs: 310 to 552 s each on 8 vCPUs (AMD EPYC).", "r²SCAN+rVV10 single point (77 atoms): 450 s on 16 vCPUs (AMD EPYC).", "r²SCAN+rVV10 single point (77 atoms): 455 s on 8 vCPUs (AMD EPYC).", "rev-vdW-DF2 relaxation (77 atoms): 475 s on 8 vCPUs (AMD EPYC).", "rev-vdW-DF2 single point (77 atoms): 166 s on 8 vCPUs (AMD EPYC).", "vdW-DF2 relaxation (77 atoms): 1,595 s on 8 vCPUs (AMD EPYC).", "vdW-DF2 single point (77 atoms): 78 s on 16 vCPUs (AMD EPYC)."]}